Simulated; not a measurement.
{"formula": "Ba2Mg2Pd", "space_group": "C2/c", "property": "orbital make-up of the electronic states", "method": {"name": "r²SCAN, with Löwdin's projections of the states", "program": "our DFT code", "known_error": "In our tests on 61 crystals, our DFT code and VASP agreed within 0.05 eV on a centre and 1 point on a share nine times in ten, but another choice of orbitals often changes a share by 10 to 60% of itself, and typically moves a centre by 0.1 eV, or by 0.3 for an early metal's d and 0.7 for a metal's p."}, "notes": ["Our DFT code projects the states on free atoms' orbitals, made orthogonal by Löwdin's method, and our own script averages over energy, so counts and shares are approximate.", "A shell's centre is the mean energy of the middle 80% of its filled states, over all its element's atoms, and its marks are the means around their 10% and 90% points. Its count includes its share of the bonds, so a formally empty shell has one too.", "Energies are from the Fermi level, and states are counted down to −12 eV, or −17 for Ba 5p. A shell may have gaps between its marks, so its centre is a mean and needn't be a level. Weight in a distant band can pull a mark far out, and the centre too.", "Densities of states are of both spins, and are converged to about 5%, except beside narrow peaks and in dips. Those at the Fermi level are averaged over about 0.1 eV, so beside a steep edge they take in its tail.", "The rest of the states lies in shells that aren't named, such as most elements' outer s, or in no orbital, as between the atoms. Most metals' empty p shells aren't projected on, so their neighbours' counts and shares take in part of that weight.", "The empty d shell of Ba is projected on for the shares, and not for the counts.", "The d shell of Ba is wide enough to take in part of the neighbours' states, so its weight at the Fermi level can be too high.", "These states are calculated without spin–orbit coupling, which would split Ba 5p."], "structure": {"cell": {"a": 13.168, "b": 7.132, "c": 7.508, "beta": 109.4}, "sites": [["Ba", "8f", 0.154, 0.0832, 0.1245], ["Mg", "8f", 0.0888, 0.4031, 0.465], ["Pd", "4e", 0, 0.6986, 0.25]], "relaxed_in": "r²SCAN", "starting_structure": "a calculated one from the Alexandria database"}, "values": {"filled_shells": {"Ba 5p": {"electrons_per_atom": 6.0, "centre_eV": -14.31, "lower_mark_eV": -14.6, "upper_mark_eV": -14.1}, "Pd 4d": {"electrons_per_atom": 9.7, "centre_eV": -2.89, "lower_mark_eV": -3.3, "upper_mark_eV": -2.5}}, "states_at_the_fermi_level_per_eV_per_atom": 0.7, "mean_states_per_eV_per_atom_in_ranges_from_the_fermi_level": {"−1.5 to 0 eV": 0.53, "−0.3 to 0 eV": 0.7, "0 to 0.3 eV": 0.95, "0 to 1.5 eV": 0.84}, "shares_at_the_fermi_level_percent": {"Ba 5d": 63, "Pd 4d": 3, "the rest": 33}, "states_at_the_fermi_level_per_eV_per_atom_of_its_element": {"Ba 5d": 1.11, "Pd 4d": 0.12}}, "ground_state": {"method": "r²SCAN", "program": "our DFT code", "energy_above_hull_meV_per_atom": 87, "magnetic_order": "none"}, "notes_on_the_results": {"notes": ["Within 1.5 eV of the Fermi level the density of states, per eV and atom and averaged over about 0.1 eV, is highest (1.07) at +0.25 eV. Within 1.5 eV of the Fermi level it is lowest (0.24) at −1.45 eV."]}, "run_times": {"this_property": ["Our DFT code, r²SCAN single point with density of states, 2 runs (10 atoms, 180 k-points, 1,210-point k-mesh for the density of states): 44 to 50 s each on 16 vCPUs (AMD EPYC).", "Of these, the runs added for the analysis of the shells (methods run: r²SCAN) used 13 vCPU-minutes.", "Of these, the runs added for the analysis of the Fermi level (methods run: r²SCAN) used 12 vCPU-minutes.", "A calculation may also rest on runs that weren't added for it."]}}